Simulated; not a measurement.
{"formula": "NH4(H2O2)F", "space_group": "Pnma", "property": "effective masses", "method": {"name": "r²SCAN+rVV10 without spin–orbit coupling or phonons, as the bare bands' conductivity masses, averaged over each edge's carriers at 300 K", "program": "The DFT code and BoltzTraP2 26.3.1"}, "notes": ["A carrier's mass is the harmonic mean over directions.", "The distance to the next band is the least at one k-point, among the states within 0.1 eV of the edge.", "A density-of-states mass gives the effective density of states at 300 K, and can lie under the conductivity mass where a band isn't parabolic.", "Values are capped at 50 mₑ. A heavier mass is only rough, and the interpolation's noise can make it far too light.", "Coordinates of k are in the reciprocal axes of the conventional cell.", "The remaining notes are on the crystal's structure and ground state.", "In a crystal of molecules, the gap in r²SCAN+rVV10 was typically 35 to 45% narrower than by G₀W₀ in our tests."], "caution": "Some of these results are doubtful; see the notes after them.", "structure": {"cell": {"a": 7.65, "b": 9.048, "c": 4.36}, "sites": [["N", "4c", 0.1947, 0.25, 0.225], ["H", "4c", 0.2677, 0.25, 0.0254], ["H", "4c", 0.2782, 0.25, 0.4128], ["H", "8d", 0.0185, 0.5957, 0.2721], ["H", "8d", 0.117, 0.157, 0.2331], ["O", "8d", 0.0298, 0.5019, 0.6596], ["F", "4c", 0.4076, 0.25, 0.7165]], "relaxed_in": "r²SCAN+rVV10", "starting_structure": "a measured one from the Crystallography Open Database"}, "values": {"electron_mass_mₑ": 1.9, "electron_masses_by_direction_mₑ": {"along c": 0.68, "along a": 15, "along b": 17}, "electron_density_of_states_mass_mₑ": 6.0, "effective_density_of_conduction_states_at_300_K_per_cm3": 3.7e+20, "conduction_bottom_at": "near k = (0.04, 0.06, 0.47)", "distance_to_the_next_conduction_band_eV": 0.0, "hole_mass_mₑ": "over 50", "hole_masses_by_direction_mₑ": {"along a": 32, "along b": "over 50", "along c": "over 50"}, "hole_density_of_states_mass_mₑ": 34, "effective_density_of_valence_states_at_300_K_per_cm3": 4.9e+21, "valence_top_at": "Γ", "distance_to_the_next_valence_band_eV": 0.0}, "ground_state": {"method": "r²SCAN+rVV10", "program": "dft", "energy_above_hull_meV_per_atom": 271, "magnetic_order": "none"}, "notes_on_the_results": {"notes": ["Holes, whose edge lies at Γ: 31.9 mₑ along a, 71 along b and 81 along c, with a harmonic mean of 52. Their density-of-states mass, with all bands and valleys, is 33.7 mₑ. At the edge's own wavevector, the next band lies 0.02 eV lower. Among the states within 0.1 eV of the edge, that vertical distance falls to zero.", "The remaining notes are on the crystal's structure and ground state.", "Its volume ends 8% smaller than in the measured structure from which it began. The calculation leaves out thermal and zero-point expansion."], "on_the_method": {"known_error": "We have no test on crystals of molecules or on bands as narrow as its holes', whose masses depend strongly on the functional, and whose real carriers often hop as small polarons."}}, "run_times": {"this_property": ["r²SCAN+rVV10 single point with band energies, 6 runs (40 atoms, 36 k-points): from 5 s (bands at 40 k-points) to 32 s (bands at 320 k-points) on 16 vCPUs, summing to 88 s.", "r²SCAN+rVV10 single point with band energies (40 atoms, 36 k-points, bands at 2 k-points): 11 s on 4 vCPUs (Intel Xeon).", "BoltzTraP2, band interpolation and Boltzmann transport (40 atoms, 8 bands, 688 irreducible k-points): 20 s on 4 vCPUs (AMD EPYC).", "Together these used 26 vCPU-minutes."]}}